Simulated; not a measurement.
{"formula": "Cs2Sb4O11", "space_group": "C2/m", "property": "relaxed structure and formation energy", "method": {"name": "r²SCAN", "program": "dft", "known_error": "On oxides and halides in our tests, it missed measured formation enthalpies by 0.07 eV per atom and volumes by 1% on average. Its competing phases and elements may have used any of our builds. Put on one zero, their energies agreed within 0.13 meV per atom in nine of ten, but about one magnetic run in fifty ended in another state."}, "notes": ["A learned potential took the relaxation's first steps, and DFT finished it. No distortion of lower symmetry was looked for, except any that an order of spins or orbitals brings, so the crystal may be unstable against one.", "The values with spin–orbit coupling rest on a further run, with no atom moved. All the others leave it out.", "The hull is built from a list of measured and predicted phases of these elements, in the same method. Most of those were relaxed by a learned potential and then loosely by DFT, which in a few left the potential's cell as it was.", "A label such as Cs1 counts that element's sites, in the structure's order.", "The formation energy is relative to bcc Cs, rhombohedral Sb and O₂ molecules.", "Our list of phases has no other structure of this formula, so none was compared.", "The gap in r²SCAN is typically 20 to 30% too narrow, by our tests."], "values": {"formation_energy_eV_per_atom": -1.69, "energy_above_hull_meV_per_atom": 0, "cohesive_energy_eV_per_atom": 4.21, "band_gap_eV": 2.74, "gap_is_direct": false, "least_direct_gap_eV": 2.76, "density_g_per_cm3": 5.59, "volume_Å3_per_atom": 16.23, "magnetic_order": "none", "formation_energy_with_spin_orbit_eV_per_atom": -1.68, "band_gap_with_spin_orbit_eV": 2.74, "least_direct_gap_with_spin_orbit_eV": 2.76, "dimensions_of_bonding": 3, "is_polar": false, "nearest_neighbours_Å": {"Sb–O": 1.93, "Cs–O": 3.01}, "neighbours": {"Cs1": "9 O at 3.07 to 3.40 Å [2 more O at 3.91 Å]", "Cs2": "8 O at 3.01 to 3.45 Å [2 more O at 3.71 Å]", "Sb1, Sb2 and Sb3": "6 O at 1.93 to 2.15 Å [SbO₆ octahedron, uneven bonds, angles 74 to 101°]", "O1, O6 and O8": "2 Sb at 1.98 to 2.01 Å (99 to 104° apart) and 2 Cs at 3.01 to 3.35 Å", "O2 and O7": "2 Sb at 1.95 to 1.97 Å (134 to 148° apart) and 2 Cs at 3.09 to 3.45 Å", "O3": "3 Sb (1 at 2.03 and 2 at 2.04 Å)", "O4": "2 Sb at 1.93 and 1.98 Å (131° apart) and 1 Cs at 3.16 Å", "O5": "3 Sb (1 at 2.00, 1 at 2.13 and 1 at 2.15 Å)"}, "shortest_distances_of_other_pairs_Å": {"Sb–Sb": 3.03, "Cs–Cs": 3.66, "Cs–Sb": 3.94}, "lowest_mixture_of_other_formulas": [{"formula": "Cs3Sb5O14", "space_group": "Pbam", "share_of_atoms": 0.863, "formation_energy_eV_per_atom": -1.69}, {"formula": "Sb2O5", "space_group": "C2/c", "share_of_atoms": 0.137, "formation_energy_eV_per_atom": -1.415}], "energy_above_that_mixture_meV_per_atom": -38}, "measured": ["Measured at an unlisted temperature: a = 19.645 Å, b = 7.628 Å, c = 7.302 Å and β = 96.28° (Zeitschrift für Naturforschung B 56, 169, 2001; COD 7222576). The relaxed volume is 1.5% larger. In the measured cell, the relaxed fractional coordinates put every atom within 0.05 Å of its measured place.", "Measured: volume 15.99 Å³/atom (diffraction)."], "structure": {"cell": {"a": 19.755, "b": 7.665, "c": 7.335, "beta": 96.34}, "sites": [["Cs", "4i", 0.0051, 0, 0.2508], ["Cs", "4i", 0.2265, 0, 0.0033], ["Sb", "4i", 0.4239, 0, 0.381], ["Sb", "4i", 0.4288, 0, 0.8991], ["Sb", "8j", 0.1742, 0.2444, 0.44], ["O", "4g", 0, 0.332, 0], ["O", "4i", 0.1598, 0, 0.3734], ["O", "4i", 0.3335, 0, 0.4875], ["O", "4i", 0.3847, 0, 0.1282], ["O", "4i", 0.4773, 0, 0.6532], ["O", "8j", 0.0905, 0.2491, 0.5736], ["O", "8j", 0.1268, 0.3032, 0.1968], ["O", "8j", 0.2385, 0.2152, 0.6644]], "relaxed_in": "r²SCAN", "before_relaxation": {"source": "a measured one from the Crystallography Open Database", "space_group": "C2/m", "cell": {"a": 19.645, "b": 7.628, "c": 7.302, "beta": 96.28}, "sites": [["Cs", "4i", 0.0044, 0, 0.2501], ["Cs", "4i", 0.2242, 0, 0.0011], ["Sb", "4i", 0.424, 0, 0.3797], ["Sb", "4i", 0.4287, 0, 0.8993], ["Sb", "8j", 0.1741, 0.2441, 0.4399], ["O", "4g", 0, 0.331, 0], ["O", "4i", 0.1606, 0, 0.371], ["O", "4i", 0.3334, 0, 0.4869], ["O", "4i", 0.3834, 0, 0.1278], ["O", "4i", 0.4777, 0, 0.6539], ["O", "8j", 0.091, 0.2488, 0.5742], ["O", "8j", 0.1272, 0.3015, 0.1975], ["O", "8j", 0.2384, 0.2146, 0.6642]]}}, "notes_on_the_results": {"notes": ["Through its 6 O, Sb1 shares edges with 3 Sb, and corners with 3 Sb (Sb–O–Sb 124 to 131°). Through its 6 O, Sb2 shares an edge with 1 Sb, and corners with 5 Sb (Sb–O–Sb 124 to 134°). Through its 6 O, Sb3 shares edges with 2 Sb, and corners with 3 Sb (Sb–O–Sb 134 to 148°). That count leaves out Cs.", "The relaxed crystal is itself among the listed phases, and the Materials Project or the COD lists a sample in its space group.", "No moments survive from a start with parallel spins.", "The band gap is indirect, from the zone-boundary point k = (1, 0, 0) to Γ. The least direct gap lies at Γ. Here k is in the reciprocal axes of the conventional cell."]}, "run_times": {"relaxation_and_ground_state": ["The learned potential PET-MAD, first guess at the structure, which DFT may not use (34 atoms): 18 s on 4 vCPUs (Intel Xeon).", "r²SCAN single point, 2 runs (34 atoms): 34 s (24 k-points, spin-polarised) and 55 s (75 k-points) on 4 vCPUs (Intel Xeon 6975P-C).", "r²SCAN relaxation (34 atoms, 24 k-points, 5 steps): 15 s on 16 vCPUs (Intel Xeon).", "r²SCAN single point with band energies, 2 runs (34 atoms, 24 k-points): 11 s (bands at 10 k-points) and 18 s (bands at 47 k-points) on 16 vCPUs (AMD EPYC).", "r²SCAN single point (34 atoms, 15 k-points): 13 s on 4 vCPUs (AMD EPYC).", "r²SCAN+SOC single point with band energies (34 atoms, 15 k-points, bands at 10 k-points): 24 s on 16 vCPUs (AMD EPYC).", "Together these used 26 vCPU-minutes."]}}